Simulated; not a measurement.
{"property": "capture of carriers at a defect's level", "host": "wurtzite GaN", "formula": "GaN", "space_group": "P6_3mc", "defect": "Cu on a site of Ga", "symbol": "Cu_Ga", "level": "(-1/-2)", "series": ["Capture at the levels of Cu_Ga in wurtzite GaN", "Capture at the (-1/-2) level of Cu_Ga in wurtzite GaN, alone and with a neighbouring defect", "Capture at the (-1/-2) level of defects on a site of Ga in wurtzite GaN", "Capture at the (-1/-2) level of Cu on a cation's site, in several hosts"], "method": "Every value is calculated by DFT, and not measured, in our plane-wave PAW DFT code. Each is under its method's name: the screened hybrid HSE06; DD-r²SCAN, which is r²SCAN with a share of 1/ε∞ = 0.184 of unscreened exact exchange; the middle-range hybrid HISS; or plain r²SCAN, whose gap is too narrow. The cell has 156 sites, on r²SCAN's lattice, with one mean-value k-point and smooth cutoffs centred on 480 eV (HSE06 and HISS) and 510 eV (DD-r²SCAN and r²SCAN). Each charge's start came from a search of many sites, shapes and spins in r²SCAN and HSE06. HSE06 relaxed those starts. To find two states that a downhill path joins, one charge's structure is then given the other charge and relaxed. Each method relaxed both states at those spins, and followed each along the line through the minima, with closed shells kept unpolarised. Lower electronic states were searched for at both minima's structures, and not at the other points. The points take a looser SCF tolerance than the default, which moved a test's energy by under 0.2 meV. Where the carrier leaves its orbital on the defect, the difference of the two curves is extended as a straight line. Levels have Kumagai and Oba's correction (Phys. Rev. B 89, 195205), and count from that method's own band edges. The ions beyond the cell are added, as a second vibration that a point charge displaces, to the relaxation energies, Huang–Rhys factors, light, barriers and cross-sections. Cross-sections follow Alkauskas, Yan and Van de Walle (Phys. Rev. B 90, 075202), on each method's anharmonic curves. All take HSE06's electron–phonon coupling with the bands within 26 meV of the edge, uncorrected for the cell's charge, and a point charge's Sommerfeld factor at HSE06's harmonic mean mass. That analysis is by our own code. There is no spin–orbit coupling, dispersion term, vibrational entropy or narrowing of the gap by vibrations.", "lab_check": {"result": "This kind missed most of the marks that were set before it was compared with measurements. Only its levels passed. The figures are HSE06's, mostly for Si, Ge and GaN, and no gate oxide or silicon nitride was checked.", "levels": "Passed in HSE06 and DD-r²SCAN, and missed in the other two. 55 of 57 were found, and missed by 0.13 eV on average (10% of the gap), and by up to 0.67. DD-r²SCAN's missed by 0.13, HISS's by 0.18 and r²SCAN's by 0.28. Differences within a host missed by 0.14 eV, which is 90% of their mean size, though those over 0.2 eV had the right sign in 93% of pairs. The only three in oxides (Ga₂O₃ and ZnO) were all about 0.4 eV too shallow (34 to 71% of their depth). HSE06's gaps of GaN and AlN are 8% too narrow, and the other hybrids' 5 to 16% too wide. Oxides' gaps may be further off.", "relaxation_energies": "Missed. 20 were too large by 0.17 eV on average (53% of the measured mean), as an offset and not a factor, and the other hybrids' were larger still. In GaN about 0.07 eV of that comes from how the measured ones are defined. Changes within a host were good to 28%, and those over 0.1 eV had the right sign in 96% of pairs. Ten phonon energies were 37% too low, largely as they leave out the ions beyond the cell.", "light": "Missed. All 16 energies were too low, by 0.45 eV on average (17%; DD-r²SCAN's missed by 12% and HISS's by 11%) and by up to 1.3 in ZnO, though changes over 0.2 eV within a host all had the right sign. Ten widths in GaN were within 11% on average, but their order was unreliable.", "cross_sections": "Missed badly. 30 of 44 got a value. The 16 that release under three times their relaxation energy were off by a median factor of 10, and by up to 10⁵. The other 14 were off by a median factor of about 6,000, and by up to 10¹⁰ or more, nearly all too low, as were all 7 at attractive centres.", "barriers": "Missed. The cross-sections' own had a value for only 11, which missed by 0.02 eV on average, or as much as their size. Of the 16 classical barriers on the curves, 8 were under 0.1 eV, and the rest were 0.12 to 2.3 eV. So a high barrier or a small cross-section here doesn't show that the real capture is slow."}, "known_error": "A random sample, of 69 levels of 25 defects, was repeated in HSE06 in a cell about twice as large, at one k-point. In gaps over 2 eV the levels moved by 0.3% of the gap on average, the relaxation energies by 1.5% of their mean and the barriers by 5% of theirs. In narrower gaps those were 1.3%, 7% and 27%, the last mostly in a few cases. Cross-sections typically moved under twofold, but at worst by over 10⁵ (in Ge). By the later, fuller set of those repeats, about one in nine distances between the minima, and one in seven Huang–Rhys factors, moved by 10% or more. Searching 26 crossings in all coordinates changed their barriers by about 20% of their mean, and lowered 5 by over 0.1 eV. In a small cell, VASP's HSE06 repeated 172 sums of the two relaxation energies to 0.3% of their mean in the wider gaps, and to 0.5% in the narrower. In one more it ended in another electronic state, and was 55% higher. A barrier that rests on an extended curve is rough. Searching 47 defects again, with three times the random moves, found a state that was over 0.1 eV lower at 5 of their 154 stable charges (3%), all in oxides.", "definitions": "Q is the mass-weighted distance along the straight line from the higher charge's minimum (x = 0) to the lower's (x = 1). A charge's relaxation energy is its energy at the other's structure above its own minimum. Its phonon energy is from the cell's curvature along Q about that minimum, and its Huang–Rhys factor counts the phonons in its relaxation. A barrier on the curves is the least classical energy at which the two states meet, with the carrier at its band's edge. Tunnelling or a crossing off the line can make a real activation energy far lower, and a repulsive centre's field adds to it. Marcus's is (released − λ)²/4λ, for the mean relaxation energy λ, where the two are within twofold. A capture is inverted if it releases more than the final charge's relaxation energy. Light's energies are vertical ones, between the level and that band's edge. They're given where they lie in the gap and both charges keep the carrier on the defect, and don't show that it glows. A width is at half height, for a Gaussian. It takes one vibration along the line for all those in the cell, and so is narrower than they would give wherever soft and stiff ones both take part. A cross-section is for direct capture by many phonons alone, into one final structure, and is the coefficient over √(3kT/m), with the density-of-states mass. It leaves out capture through excited or hydrogen-like states, other vibrations, Auger capture and light, so a real one can be far larger. The carrier is taken to be in its band, though many oxides trap holes by themselves. A host's atom between the sites, with an empty site beside it, has sometimes just swung aside by about 1 Å, with its bonds whole. A small v is a vacancy.", "band_gap_eV": {"HSE06": 3.21, "DD-r²SCAN": 3.69, "HISS": 4.06, "r²SCAN": 2.36}, "level_above_valence_band_eV": {"HSE06": 2.9, "DD-r²SCAN": 3.24, "HISS": 3.26, "r²SCAN": 2.29}, "distance_between_the_minima_u½Å": {"HSE06": 1.05, "DD-r²SCAN": 1.03, "HISS": 1.0, "r²SCAN": 1.09}, "longest_move_of_an_atom_Å": {"HSE06": 0.14, "DD-r²SCAN": 0.14, "HISS": 0.14, "r²SCAN": 0.12}, "part_of_each_relaxation_energy_from_ions_beyond_the_cell_eV": 0.14, "states": [{"charge": -1, "net_spin_μB": 1, "structure_in_HSE06": "One Cu lies on a 4-fold site of Ga, with 4 N at 1.96 to 2.04 Å.", "relaxation_energy_eV": {"HSE06": 0.51, "DD-r²SCAN": 0.51, "HISS": 0.58, "r²SCAN": 0.41}, "phonon_energy_meV": {"HSE06": 54, "DD-r²SCAN": 55, "HISS": 62, "r²SCAN": 44}, "Huang_Rhys_factor": {"HSE06": 8.4, "DD-r²SCAN": 8.3, "HISS": 8.6, "r²SCAN": 7.7}}, {"charge": -2, "net_spin_μB": 0, "structure_in_HSE06": "One Cu lies on a 4-fold site of Ga, with 4 N at 2.06 to 2.11 Å.", "relaxation_energy_eV": {"HSE06": 0.47, "DD-r²SCAN": 0.48, "HISS": 0.54, "r²SCAN": 0.39}, "phonon_energy_meV": {"HSE06": 49, "DD-r²SCAN": 51, "HISS": 56, "r²SCAN": 41}, "Huang_Rhys_factor": {"HSE06": 8.3, "DD-r²SCAN": 8.2, "HISS": 8.6, "r²SCAN": 7.4}}], "electron_capture": {"reaction": "Cu_Ga(-1) + e⁻ → Cu_Ga(-2)", "centre": "repulsive", "energy_released_eV": {"HSE06": 0.31, "DD-r²SCAN": 0.45, "HISS": 0.8, "r²SCAN": 0.07}, "barrier_on_the_curves_eV": {"HSE06": 0.01, "DD-r²SCAN": 0.0, "HISS": 0.04, "r²SCAN": 0.07}, "Marcus's_barrier_eV": {"HSE06": 0.02, "DD-r²SCAN": 0.0, "HISS": 0.03, "r²SCAN": 0.07}, "emitted_light_eV": {"HISS": 0.26}, "absorbed_light_that_frees_the_carrier_eV": {"HSE06": 0.82, "DD-r²SCAN": 0.97, "HISS": 1.38, "r²SCAN": 0.49}, "doubts_on_the_cross_section": "The coupling along the line is very weak, as it is where symmetry forbids it, so other vibrations, or a band just past the edge, may carry the capture.", "direct_multiphonon_cross_section_at_300_K_cm²": {"HSE06": 3.1e-19, "DD-r²SCAN": 5.2e-19, "HISS": 2.7e-19, "r²SCAN": 4.2e-20}, "its_range_among_the_hybrids_in_decades": 0.3, "in_HSE06": {"coupling_eV_per_u½Å": 0.0033, "coupling_taken_at": "Cu_Ga(-2)", "Sommerfeld_factor_at_300_K": 0.034, "coefficient_at_300_K_cm³_per_s": 8.2e-12, "cross_section_cm²": {"150 K": 1.3e-19, "450 K": 4.3e-19}, "its_activation_energy_near_300_K_eV": 0.02}}, "hole_capture": {"reaction": "Cu_Ga(-2) + h⁺ → Cu_Ga(-1)", "centre": "attractive", "energy_released_eV": {"HSE06": 2.9, "DD-r²SCAN": 3.24, "HISS": 3.26, "r²SCAN": 2.29}, "barrier_rests_on_an_extended_curve_in": "HSE06, DD-r²SCAN, HISS and r²SCAN", "barrier_on_the_curves_eV": {"DD-r²SCAN": "over 2.5", "HISS": "over 2.5"}, "Marcus's_barrier_eV": {"HSE06": "over 2.5", "DD-r²SCAN": "over 2.5", "HISS": "over 2.5", "r²SCAN": 2.24}, "emitted_light_eV": {"HSE06": 2.39, "DD-r²SCAN": 2.72, "HISS": 2.68, "r²SCAN": 1.88}, "its_width_at_0_K_eV": {"HSE06": 0.42, "DD-r²SCAN": 0.43, "HISS": 0.47, "r²SCAN": 0.37}, "absorbed_light_that_frees_the_carrier_eV": {"HISS": 3.79}, "doubts_on_the_cross_section": "In HSE06 the capture releases over three times its relaxation energy, where one vibration gives far too little, and other routes usually take over. The coupling along the line is very weak, as it is where symmetry forbids it, so other vibrations, or a band just past the edge, may carry the capture. An attractive centre often captures much faster through its hydrogen-like states.", "direct_multiphonon_cross_section_at_300_K_cm²": {"HSE06": "under 1e-24", "DD-r²SCAN": "under 1e-24", "HISS": "under 1e-24", "r²SCAN": "under 1e-24"}, "in_HSE06": {"coupling_eV_per_u½Å": 0.001, "coupling_taken_at": "Cu_Ga(-1)", "Sommerfeld_factor_at_300_K": 23.0}}, "agreement_between_methods": {"the_level_lies": {"in the gap's upper half": "HSE06, DD-r²SCAN, HISS and r²SCAN"}, "the_lower_barrier_on_the_curves_is": {"the electron's": "HSE06, DD-r²SCAN, HISS and r²SCAN"}, "the_electron's_capture_is": {"not inverted": "HSE06, DD-r²SCAN and r²SCAN", "inverted": "HISS"}, "the_hole's_capture_is": {"inverted": "HSE06, DD-r²SCAN, HISS and r²SCAN"}, "range_of_λ_among_the_hybrids_as_percent_of_its_mean": 13}, "atoms_in_HSE06": {"orbital_that_takes_the_carrier": "By Löwdin's projections at x = 0.5 and one k-point, which can make like atoms differ, it has 69% on Cu1 (mostly d) and 14% on N1 (mostly p), and 1% on the half of the atoms that is furthest from the defect.", "bonds_and_near_distances_that_change_most_Å_from_-1_to_-2": ["N1–Cu1 1.955 → 2.062", "N2–Cu1 2.041 → 2.103", "N4–Cu1 2.045 → 2.105", "N3–Cu1 2.043 → 2.102", "Ga1–N1 1.924 → 1.876", "N1–Ga2 1.924 → 1.876"], "columns": "atom | place at x = 0, in Å from the defect's middle | move to x = 1, in Å | moments at x = 0 and 1, in μB | Bader charges likewise", "nearest_atoms": ["Cu1 | 0.00 0.00 0.00 | 0.00 0.00 0.03 | 0.73 0.00 | 1.01 0.54", "N1 | 0.00 0.00 1.96 | 0.00 0.00 0.14 | 0.12 0.00 | -1.60 -1.67", "N2 | -1.67 -0.96 -0.67 | -0.03 -0.02 -0.04 | 0.03 0.00 | -1.66 -1.66", "N3 | 0.00 1.93 -0.68 | 0.00 0.04 -0.04 | 0.03 0.00 | -1.67 -1.66", "N4 | 1.67 -0.96 -0.68 | 0.03 -0.02 -0.04 | 0.03 0.00 | -1.67 -1.66", "Ga1 | 1.58 -0.92 2.54 | -0.01 0.01 0.01 | 0.01 0.00 | 1.69 1.69", "Ga2 | 0.00 1.83 2.55 | 0.00 -0.01 0.01 | 0.01 0.00 | 1.69 1.69"]}, "curves_in_HSE06": {"columns": "x | Q in u½Å | the cell's energy in eV above its own minimum, of Cu_Ga(-1) | of Cu_Ga(-2). Brackets mark a point that the curve leaves out, as one charge's electrons are changing their state there or before it, and a dash one that wasn't obtained.", "points": ["-2.48 | -2.60 | 2.613 | 4.247", "-1.85 | -1.94 | 1.411 | 2.802", "-1.23 | -1.29 | 0.610 | 1.697", "-0.61 | -0.64 | 0.146 | 0.872", "0.00 | 0.00 | 0.000 | 0.330", "0.25 | 0.26 | 0.024 | 0.185", "0.50 | 0.53 | 0.093 | 0.081", "0.75 | 0.79 | 0.208 | 0.020", "1.00 | 1.05 | 0.365 | 0.000", "1.66 | 1.74 | (0.938) | 0.135", "2.39 | 2.51 | – | 0.589", "3.16 | 3.32 | – | 1.386", "4.01 | 4.21 | – | 2.581"]}, "host_crystal": {"primitive_cell_Å": ["3.1839 0.0000 0.0000", "-1.5920 2.7574 0.0000", "0.0000 0.0000 5.1846"], "supercell_matrix": [[3, -1, 1], [-2, -3, 2], [1, -2, -2]], "nearest_image_Å": 12.6, "means_over_directions_in_r²SCAN": {"optical_permittivity": 5.43, "static_permittivity": 9.95, "mean_longitudinal_optical_phonon_meV": 91}, "masses_of_one_band_and_valley_in_HSE06": {"electron": {"density_of_states": 0.2, "harmonic_mean": 0.2}, "hole": {"density_of_states": 1.4, "harmonic_mean": 0.51}}}, "run_times": ["HSE06 relaxation and search for lower electronic states in our DFT code, 3 runs (156 atoms): 20 to 37 s each on one H200.", "HSE06 in our DFT code: both charges' relaxations, the points of both curves, and the searches for lower electronic states (156 atoms): 193 s on one H200.", "HSE06 relaxation of the perfect supercell, and band edges in the primitive cell, in our DFT code (156 atoms): 19 s on one H200.", "HSE06 electron–phonon couplings with the band edges in our DFT code (156 atoms): 124 s on one H200.", "DD-r²SCAN in our DFT code: both charges' relaxations, the points of both curves, and the searches for lower electronic states (156 atoms): 240 s on one H200.", "DD-r²SCAN relaxation of the perfect supercell, and band edges in the primitive cell, in our DFT code (156 atoms): 17 s on one H200.", "HISS in our DFT code: both charges' relaxations, the points of both curves, and the searches for lower electronic states (156 atoms): 262 s on one H200.", "HISS relaxation of the perfect supercell, and band edges in the primitive cell, in our DFT code (156 atoms): 28 s on one H200.", "r²SCAN in our DFT code: both charges' relaxations, the points of both curves, and the searches for lower electronic states (156 atoms): 773 s on 32 vCPUs (AMD EPYC).", "r²SCAN relaxation of the perfect supercell, and band edges in the primitive cell, in our DFT code (156 atoms): 12 s on one H200."]}